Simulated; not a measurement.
{"formula": "NaAcI4", "space_group": "C2/m", "property": "band gap", "method": {"name": "HSE06, without phonons or spin–orbit coupling, but for the values that name the coupling", "program": "dft", "known_error": "In our tests on 150 semiconductors to which it gave 1 to 4 eV, HSE06 missed the measured gap by 0.3 eV on average, and was up to about 1 eV too narrow in ionic ones."}, "notes": ["The change that spin–orbit coupling makes to the gap is from HSE06 made self-consistent with it.", "In our tests on 16 gaps under 4 eV, HSE06 with the coupling was 0.2 eV narrower than measured on average, and it can be 1 eV narrower in an ionic crystal.", "Coordinates of k are in the reciprocal axes of the conventional cell."], "structure": {"cell": {"a": 16.024, "b": 4.767, "c": 7.932, "beta": 118.96}, "sites": [["Na", "2a", 0, 0, 0], ["Ac", "2d", 0, 0.5, 0.5], ["I", "4i", 0.1337, 0, 0.4665], ["I", "4i", 0.3753, 0, 0.0383]], "relaxed_in": "r²SCAN+rVV10", "starting_structure": "a calculated one from the Alexandria database"}, "values": {"band_gap_eV": 3.44, "gap_type": "indirect", "valence_top_at": "Γ", "conduction_bottom_at": "zone-boundary point k = (1, 0, 0)", "least_direct_gap_eV": 3.66, "least_direct_gap_at": "Γ", "band_gap_with_spin_orbit_eV": 3.22, "least_direct_gap_with_spin_orbit_eV": 3.44}, "ground_state": {"method": "r²SCAN+rVV10", "program": "dft", "energy_above_hull_meV_per_atom": 89, "band_gap_eV": 2.92, "band_gap_with_spin_orbit_eV": 2.73, "magnetic_order": "none"}, "run_times": {"this_property": ["HSE06 single point with band energies (6 atoms, 45 k-points, bands at 5 k-points): 20 s on 16 vCPUs (Intel Xeon).", "HSE06 single point (6 atoms, 16 k-points): 9 s on 16 vCPUs (Intel Xeon).", "HSE06+SOC single point (6 atoms, 16 k-points): 1.7 min on 32 vCPUs (Intel Xeon).", "Together these used 63 vCPU-minutes."]}}